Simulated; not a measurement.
{"formula": "SrNbF7", "space_group": "P2_1/m", "property": "infrared spectrum", "method": {"name": "r²SCAN, from the harmonic vibrations at Γ and the Born charges", "program": "dft", "known_error": "In our tests of r²SCAN on 200 measured infrared and Raman lines of 41 crystals, half of the frequencies were within 1.6% and nine in ten within 7%, soft ones worst, but no intensity was compared with a measurement."}, "notes": ["By symmetry, the optical modes are 16Ag + 11Bg, seen in Raman spectra alone; and 10Au + 14Bu, seen in infrared spectra alone.", "Only a few kinds of bond are examined in naming a mode's motion, so it may also stretch others.", "The lines are at their harmonic, transverse frequencies. Stability away from Γ wasn't calculated. Intensities are areas, averaged over directions and for a mole of the formula as it's written. A relative one has the largest as 100, and is null where symmetry forbids the line. Brackets give the direction of the field that is absorbed. Only the main shares of the kinetic energy are given.", "The remaining notes are on the crystal's structure and ground state.", "The gap of a halide in r²SCAN is typically 25 to 35% too narrow, by our tests."], "caution": "Some of these results are doubtful; see the notes after them.", "structure": {"cell": {"a": 4.872, "b": 7.216, "c": 6.716, "beta": 94.32}, "sites": [["Sr", "2e", 0.0312, 0.25, 0.3193], ["Nb", "2e", 0.4642, 0.25, 0.783], ["F", "2e", 0.1667, 0.25, 0.9546], ["F", "2e", 0.5812, 0.25, 0.5055], ["F", "2e", 0.6491, 0.25, 0.0525], ["F", "4f", 0.1908, 0.0756, 0.6418], ["F", "4f", 0.325, 0.5267, 0.2153]], "relaxed_in": "r²SCAN", "starting_structure": "a calculated one from the Open Quantum Materials Database"}, "values": {"infrared_active_lines": 24, "strongest_line_cm-1": 512, "its_intensity_km_per_mol": 664, "total_intensity_km_per_mol": 2896, "highest_polar_longitudinal_frequency_cm-1": 686, "lines": [{"frequency_cm-1": 46, "symmetry": "Bg", "relative_intensity": null, "raman_active": true, "kinetic_energy": "F 87%", "motion": "turns NbF₇ groups"}, {"frequency_cm-1": 79, "symmetry": "Ag", "relative_intensity": null, "raman_active": true, "kinetic_energy": "Nb 36%, F 34%, Sr 30%", "motion": "shifts NbF₇ groups"}, {"frequency_cm-1": 85, "symmetry": "Ag", "relative_intensity": null, "raman_active": true, "kinetic_energy": "F 54%, Nb 29%, Sr 16%", "motion": "shifts NbF₇ groups"}, {"frequency_cm-1": 87, "symmetry": "Au (∥ b)", "relative_intensity": 3, "raman_active": false, "kinetic_energy": "F 91%", "motion": "turns NbF₇ groups"}, {"frequency_cm-1": 89, "symmetry": "Bg", "relative_intensity": null, "raman_active": true, "kinetic_energy": "F 55%, Sr 28%, Nb 17%"}, {"frequency_cm-1": 97, "symmetry": "Ag", "relative_intensity": null, "raman_active": true, "kinetic_energy": "F 58%, Sr 35%"}, {"frequency_cm-1": 97, "symmetry": "Bu (⊥ b)", "relative_intensity": 5, "raman_active": false, "kinetic_energy": "F 81%, Sr 17%", "motion": "turns NbF₇ groups"}, {"frequency_cm-1": 100, "symmetry": "Au (∥ b)", "relative_intensity": 11, "raman_active": false, "kinetic_energy": "F 72%, Sr 27%", "motion": "bends NbF₇ groups"}, {"frequency_cm-1": 104, "symmetry": "Ag", "relative_intensity": null, "raman_active": true, "kinetic_energy": "Sr 66%, F 31%"}, {"frequency_cm-1": 118, "symmetry": "Bu (⊥ b)", "relative_intensity": 24, "raman_active": false, "kinetic_energy": "Sr 66%, F 29%"}, {"frequency_cm-1": 123, "symmetry": "Bg", "relative_intensity": null, "raman_active": true, "kinetic_energy": "F 73%, Sr 25%", "motion": "turns NbF₇ groups"}, {"frequency_cm-1": 127, "symmetry": "Ag", "relative_intensity": null, "raman_active": true, "kinetic_energy": "F 96%", "motion": "bends NbF₇ groups"}, {"frequency_cm-1": 134, "symmetry": "Bg", "relative_intensity": null, "raman_active": true, "kinetic_energy": "F 93%", "motion": "bends NbF₇ groups"}, {"frequency_cm-1": 139, "symmetry": "Au (∥ b)", "relative_intensity": 0, "raman_active": false, "kinetic_energy": "F 99%", "motion": "turns NbF₇ groups"}, {"frequency_cm-1": 145, "symmetry": "Bg", "relative_intensity": null, "raman_active": true, "kinetic_energy": "F 46%, Sr 34%, Nb 21%", "motion": "shifts NbF₇ groups"}, {"frequency_cm-1": 155, "symmetry": "Au (∥ b)", "relative_intensity": 8, "raman_active": false, "kinetic_energy": "F 58%, Sr 35%"}, {"frequency_cm-1": 159, "symmetry": "Bu (⊥ b)", "relative_intensity": 5, "raman_active": false, "kinetic_energy": "F 88%", "motion": "bends NbF₇ groups"}, {"frequency_cm-1": 170, "symmetry": "Bu (⊥ b)", "relative_intensity": 22, "raman_active": false, "kinetic_energy": "F 48%, Sr 48%"}, {"frequency_cm-1": 174, "symmetry": "Ag", "relative_intensity": null, "raman_active": true, "kinetic_energy": "Sr 46%, F 45%"}, {"frequency_cm-1": 246, "symmetry": "Bg", "relative_intensity": null, "raman_active": true, "kinetic_energy": "F 100%", "motion": "bends NbF₇ groups"}, {"frequency_cm-1": 276, "symmetry": "Ag", "relative_intensity": null, "raman_active": true, "kinetic_energy": "F 92%", "motion": "bends NbF₇ groups"}, {"frequency_cm-1": 277, "symmetry": "Bg", "relative_intensity": null, "raman_active": true, "kinetic_energy": "F 98%", "motion": "bends NbF₇ groups"}, {"frequency_cm-1": 277, "symmetry": "Au (∥ b)", "relative_intensity": 4, "raman_active": false, "kinetic_energy": "F 90%", "motion": "bends NbF₇ groups"}, {"frequency_cm-1": 287, "symmetry": "Au (∥ b)", "relative_intensity": 10, "raman_active": false, "kinetic_energy": "F 76%, Nb 24%", "motion": "bends NbF₇ groups"}, {"frequency_cm-1": 289, "symmetry": "Bu (⊥ b)", "relative_intensity": 11, "raman_active": false, "kinetic_energy": "F 73%, Nb 27%", "motion": "bends NbF₇ groups"}, {"frequency_cm-1": 296, "symmetry": "Au (∥ b)", "relative_intensity": 1, "raman_active": false, "kinetic_energy": "F 99%", "motion": "bends NbF₇ groups"}, {"frequency_cm-1": 303, "symmetry": "Ag", "relative_intensity": null, "raman_active": true, "kinetic_energy": "F 76%, Nb 24%", "motion": "bends NbF₇ groups"}, {"frequency_cm-1": 310, "symmetry": "Bu (⊥ b)", "relative_intensity": 4, "raman_active": false, "kinetic_energy": "F 80%, Nb 19%", "motion": "bends NbF₇ groups"}, {"frequency_cm-1": 310, "symmetry": "Ag", "relative_intensity": null, "raman_active": true, "kinetic_energy": "F 95%", "motion": "bends NbF₇ groups"}, {"frequency_cm-1": 323, "symmetry": "Bu (⊥ b)", "relative_intensity": 5, "raman_active": false, "kinetic_energy": "F 83%", "motion": "bends NbF₇ groups"}, {"frequency_cm-1": 328, "symmetry": "Bg", "relative_intensity": null, "raman_active": true, "kinetic_energy": "F 80%, Nb 17%", "motion": "bends NbF₇ groups"}, {"frequency_cm-1": 338, "symmetry": "Au (∥ b)", "relative_intensity": 4, "raman_active": false, "kinetic_energy": "F 98%", "motion": "bends NbF₇ groups"}, {"frequency_cm-1": 339, "symmetry": "Bu (⊥ b)", "relative_intensity": 12, "raman_active": false, "kinetic_energy": "F 88%", "motion": "bends NbF₇ groups"}, {"frequency_cm-1": 350, "symmetry": "Ag", "relative_intensity": null, "raman_active": true, "kinetic_energy": "F 77%, Nb 22%", "motion": "bends NbF₇ groups"}, {"frequency_cm-1": 375, "symmetry": "Bg", "relative_intensity": null, "raman_active": true, "kinetic_energy": "F 99%", "motion": "bends NbF₇ groups"}, {"frequency_cm-1": 377, "symmetry": "Bu (⊥ b)", "relative_intensity": 2, "raman_active": false, "kinetic_energy": "F 99%", "motion": "bends NbF₇ groups"}, {"frequency_cm-1": 380, "symmetry": "Ag", "relative_intensity": null, "raman_active": true, "kinetic_energy": "F 99%", "motion": "bends NbF₇ groups"}, {"frequency_cm-1": 414, "symmetry": "Au (∥ b)", "relative_intensity": 13, "raman_active": false, "kinetic_energy": "F 98%", "motion": "stretches Nb–F antisymmetrically"}, {"frequency_cm-1": 433, "symmetry": "Bu (⊥ b)", "relative_intensity": 4, "raman_active": false, "kinetic_energy": "F 99%", "motion": "stretches Nb–F antisymmetrically"}, {"frequency_cm-1": 436, "symmetry": "Ag", "relative_intensity": null, "raman_active": true, "kinetic_energy": "F 97%", "motion": "stretches Nb–F antisymmetrically"}, {"frequency_cm-1": 447, "symmetry": "Bg", "relative_intensity": null, "raman_active": true, "kinetic_energy": "F 98%", "motion": "stretches Nb–F antisymmetrically"}, {"frequency_cm-1": 462, "symmetry": "Ag", "relative_intensity": null, "raman_active": true, "kinetic_energy": "F 99%", "motion": "stretches Nb–F antisymmetrically"}, {"frequency_cm-1": 478, "symmetry": "Bu (⊥ b)", "relative_intensity": 25, "raman_active": false, "kinetic_energy": "F 94%", "motion": "stretches Nb–F antisymmetrically"}, {"frequency_cm-1": 512, "symmetry": "Bu (⊥ b)", "relative_intensity": 100, "raman_active": false, "kinetic_energy": "F 74%, Nb 26%", "motion": "stretches Nb–F antisymmetrically"}, {"frequency_cm-1": 533, "symmetry": "Ag", "relative_intensity": null, "raman_active": true, "kinetic_energy": "F 72%, Nb 28%", "motion": "stretches Nb–F antisymmetrically"}, {"frequency_cm-1": 576, "symmetry": "Ag", "relative_intensity": null, "raman_active": true, "kinetic_energy": "F 74%, Nb 25%", "motion": "stretches Nb–F antisymmetrically"}, {"frequency_cm-1": 586, "symmetry": "Au (∥ b)", "relative_intensity": 85, "raman_active": false, "kinetic_energy": "F 77%, Nb 23%", "motion": "stretches Nb–F antisymmetrically"}, {"frequency_cm-1": 599, "symmetry": "Bu (⊥ b)", "relative_intensity": 70, "raman_active": false, "kinetic_energy": "F 80%, Nb 20%", "motion": "stretches Nb–F antisymmetrically"}, {"frequency_cm-1": 612, "symmetry": "Bg", "relative_intensity": null, "raman_active": true, "kinetic_energy": "F 70%, Nb 29%", "motion": "stretches Nb–F antisymmetrically"}, {"frequency_cm-1": 641, "symmetry": "Bu (⊥ b)", "relative_intensity": 7, "raman_active": false, "kinetic_energy": "F 99%", "motion": "stretches Nb–F symmetrically"}, {"frequency_cm-1": 646, "symmetry": "Ag", "relative_intensity": null, "raman_active": true, "kinetic_energy": "F 100%", "motion": "stretches Nb–F symmetrically"}]}, "ground_state": {"method": "r²SCAN", "program": "dft", "energy_above_hull_meV_per_atom": 0, "magnetic_order": "none"}, "notes_on_the_results": {"notes": ["The second strongest line, at 586 cm⁻¹, is 85% as strong as the strongest, so a small error could make them change places.", "The Born charges, as means over directions and each element's atoms, are 2.78 for Sr, 5.05 for Nb and −1.12 for F. A line's dipole needn't follow from the mean Born charges, since their principal values run from −2.20 to −0.54 for F."]}, "run_times": {"this_property": ["r²SCAN DFPT Γ-point phonons, permittivity and Born charges with their ground state (18 atoms, 40 k-points, further k-points of its own for the field's response): 40 s on 16 vCPUs (Intel Xeon)."]}}